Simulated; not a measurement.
{"formula": "V2C", "space_group": "Pbcn", "property": "sound speeds, the Debye temperature, and rough estimates of the thermal conductivity", "method": {"name": "Christoffel's equation for sound, starting from the crystal as relaxed in r²SCAN+D4", "program": "dft", "run_in": "r²SCAN+D4", "by_quantity": ["Debye temperature, longitudinal speed of sound, transverse speed of sound: r²SCAN+D4, from the elastic constants"], "in_general": "The elastic constants, from strained cells in the ground state's own method, give the speeds and the Debye temperature. Cahill's model gives the conductivity of a glass, and Slack's formula a rough one for the crystal, with no scattering calculated and the anharmonicity guessed from Poisson's ratio. In our test on 51 measured crystals, with r²SCAN's elastic constants, Slack's was typically off by a factor of 2.6, either way. The ground state's own program gives the stresses. Our own scripts fit the elastic constants to them, and apply the published formulas."}, "structure": {"cell": {"a": 4.501, "b": 5.725, "c": 4.992}, "sites": [["V", "8d", 0.2426, 0.117, 0.0757], ["C", "4c", 0, 0.3746, 0.25]], "relaxed_in": "r²SCAN+D4", "starting_structure": "a measured one from the Crystallography Open Database"}, "values": {"longitudinal_sound_speed_of_a_polycrystal_in_km/s": 8.58, "shear_sound_speed_of_a_polycrystal_in_km/s": 4.65, "Debye_mean_of_the_sound_speeds_in_km/s": 5.18, "highest_sound_speed_in_any_direction_in_km/s": 8.81, "lowest_sound_speed_in_any_direction_in_km/s": 4.15, "acoustic_impedance_of_a_polycrystal_in_MRayl": 50.5, "Debye_temperature_from_the_elastic_constants_in_K": 699, "least_lattice_thermal_conductivity_at_300_K_by_Cahill's_model_in_W/(m_K)": 1.48, "lattice_thermal_conductivity_at_300_K_by_Slack's_formula_in_W/(m_K)": null}, "notes_on_the_results": {"notes": ["Sound, from the elastic constants by the DFT code's r²SCAN+D4: in a polycrystal 8.58 km/s lengthwise and 4.65 in shear, from a bulk modulus of 264 GPa, a shear modulus of 127 GPa and a density of 5.88 g/cm³. Its acoustic impedance is 50.5 MRayl.", "The three waves' speeds in km/s are 8.70, 4.92 and 4.72 along a; 8.23, 4.92 and 4.60 along b; 8.67, 4.72 and 4.60 along c. Over all directions they range from 4.15 to 8.81.", "Debye temperature: 699 K, from a mean speed of 5.18 km/s, which is over the single crystal's directions and weights the slowest waves most.", "Cahill's model gives 1.48 W/(m K) at 300 K for the conductivity that its lattice would have as a glass, which is roughly the least that it could have.", "In r²SCAN+D4 it is a metal, whose electrons carry and scatter heat, so Slack's estimate is left out.", "A scan of these strained cells with the program dftd4 found no sharp step in D4."]}, "run_times": {"this_calculation": ["r²SCAN+D4 relaxation in a fixed cell for the elastic constants, 7 runs (12 atoms, 2,520 k-points): from 47 s (3 steps) to 4.7 min (5 steps) on 16 vCPUs, summing to 16 min.", "dftd4, D4 dispersion coefficients under strain (12 atoms): 3 s on 4 vCPUs (AMD EPYC).", "Together these used 4.2 vCPU-hours."]}}